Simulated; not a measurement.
{"formula": "Fr2AgPS4", "space_group": "P-1", "property": "relaxed structure and formation energy", "method": {"name": "r²SCAN+rVV10", "program": "dft", "known_error": "On compounds with a large volume per atom in our tests, it missed measured formation enthalpies by 0.06 eV per atom and volumes by 1.7% on average."}, "notes": ["A learned potential took the relaxation's first steps, and DFT finished it. No distortion of lower symmetry was looked for, except any that an order of spins or orbitals brings, so the crystal may be unstable against one.", "The values with spin–orbit coupling rest on a further run, with no atom moved. All the others leave it out.", "The hull is built from a list of measured and predicted phases of these elements, in the same method. Most of those were relaxed by a learned potential and then loosely by DFT, which in a few left the potential's cell as it was.", "A label such as Fr1 counts that element's sites, in the structure's order.", "Our list of phases has no other structure of this formula, so none was compared.", "Nearly all the compounds of Fr from which the hull is built are copies of like elements' compounds, so a missing competing phase is likelier than usual.", "Francium has no stable isotope, so this crystal is radioactive.", "r²SCAN+rVV10 puts Cu's and Ag's filled d levels too high, so such a compound's gap is typically 0.6 to 1.1 eV too narrow, and can close."], "structure": {"cell": {"a": 6.719, "b": 7.188, "c": 10.982, "alpha": 74.69, "beta": 75.58, "gamma": 71.53}, "sites": [["Fr", "2i", 0.221, 0.2499, 0.0955], ["Fr", "2i", 0.2639, 0.0131, 0.6872], ["Ag", "2i", 0.1454, 0.5728, 0.5815], ["P", "2i", 0.3533, 0.6291, 0.2724], ["S", "2i", 0.2394, 0.739, 0.1054], ["S", "2i", 0.2514, 0.8408, 0.385], ["S", "2i", 0.257, 0.3767, 0.3778], ["S", "2i", 0.3174, 0.4559, 0.7714]], "relaxed_in": "r²SCAN+rVV10", "before_relaxation": {"source": "a guess, made by putting other elements into another crystal's structure, with its cell estimated from like compounds, by learned potentials and a fit to DFT's volumes", "space_group": "P-1", "cell": {"a": 6.867, "b": 7.286, "c": 11.435, "alpha": 72.94, "beta": 73.79, "gamma": 70.96}, "sites": [["Fr", "2i", 0.2337, 0.265, 0.0982], ["Fr", "2i", 0.255, 0.014, 0.6811], ["Ag", "2i", 0.1474, 0.5678, 0.5781], ["P", "2i", 0.3653, 0.634, 0.2728], ["S", "2i", 0.2529, 0.7516, 0.1097], ["S", "2i", 0.2594, 0.8444, 0.3828], ["S", "2i", 0.2626, 0.3795, 0.3761], ["S", "2i", 0.3042, 0.4522, 0.7703]]}}, "values": {"formation_energy_eV_per_atom": -0.892, "energy_above_hull_meV_per_atom": 0, "band_gap_eV": 2.57, "gap_is_direct": false, "least_direct_gap_eV": 2.69, "density_g_per_cm3": 4.96, "volume_Å3_per_atom": 29.83, "magnetic_order": "none", "formation_energy_with_spin_orbit_eV_per_atom": -0.894, "band_gap_with_spin_orbit_eV": 2.56, "least_direct_gap_with_spin_orbit_eV": 2.68, "dimensions_of_bonding": 3, "is_polar": false, "nearest_neighbours_Å": {"P–S": 2.03, "Ag–S": 2.46, "Fr–S": 3.46}, "neighbours": {"Fr1": "8 S at 3.46 to 4.19 Å, 1 Ag at 4.04 Å and 3 Fr (1 at 4.19, 1 at 4.30 and 1 at 4.34 Å) [1 more S at 4.93 Å]", "Fr2": "9 S (8 at 3.51 to 3.86 and 1 at 4.48 Å), 3 Ag (1 at 3.76, 1 at 4.00 and 1 at 4.40 Å) and 2 Fr at 4.19 and 4.34 Å [1 more S at 4.68 Å]", "Ag": "4 S at 2.46 to 2.78 Å [AgS₄, with angles of 77 to 124°]", "P": "4 S at 2.03 to 2.08 Å", "S1": "1 P at 2.03 Å and 6 Fr at 3.59 to 4.48 Å", "S2 and S4": "1 P at 2.06 to 2.07 Å, 1 Ag at 2.46 to 2.60 Å (P–S–Ag 89 to 114°) and 4 Fr at 3.46 to 3.86 Å", "S3": "1 P at 2.08 Å, 2 Ag at 2.55 and 2.78 Å and 3 Fr (1 at 3.54, 1 at 3.59 and 1 at 3.70 Å)"}, "shortest_distances_of_other_pairs_Å": {"Ag–Ag": 3.49, "Fr–P": 4.12}, "lowest_mixture_of_other_formulas": [{"formula": "Fr3PS4", "space_group": "Pnma", "share_of_atoms": 0.667, "formation_energy_eV_per_atom": -1.189, "structure_is_by_analogy": true}, {"formula": "Ag3PS4", "space_group": "Pmn2_1", "share_of_atoms": 0.333, "formation_energy_eV_per_atom": -0.252, "structure_is_from": "the Materials Project"}], "energy_above_that_mixture_meV_per_atom": -16}, "notes_on_the_results": {"notes": ["Through its 4 S, Ag shares edges with 1 Ag and 1 P, and corners with 2 P. Through its 4 S, P shares an edge with 1 Ag, and corners with 2 Ag. That count leaves out Fr.", "The formation energy is relative to bcc Fr (a calculated form, as the solid has never been made), fcc Ag, black P (measured enthalpies usually start from red P or else from white P, which lies higher) and orthorhombic S₈.", "The relaxed crystal is itself among the listed phases, one built by analogy with a form of Cs₂AgPS₄.", "No moments survive from a start with parallel spins.", "The band gap is indirect, from the zone-boundary point k = (0.5, 0, 0) to Γ. The least direct gap lies at Γ. Here k is in the reciprocal axes of the conventional cell."]}, "run_times": {"relaxation_and_ground_state": ["The learned potential PET-MAD, first guess at the structure, which DFT may not use (16 atoms): 13 s on 4 vCPUs (AMD EPYC).", "r²SCAN+rVV10 single point, 2 runs (16 atoms): 20 s (90 k-points) and 64 s (24 k-points, spin-polarised) on 16 vCPUs.", "r²SCAN+rVV10 single point (16 atoms, 18 k-points): 97 s on 4 vCPUs (Intel Xeon).", "r²SCAN+rVV10 relaxation (16 atoms, 24 k-points, 8 steps): 2.9 min on 16 vCPUs (Intel Xeon).", "r²SCAN+rVV10 single point with band energies, 2 runs (16 atoms, 24 k-points): 18 s (bands at 37 k-points) and 40 s (bands at 91 k-points) on 16 vCPUs (Intel Xeon).", "r²SCAN+rVV10+SOC single point with band energies (16 atoms, 18 k-points, bands at 10 k-points): 1.8 min on 16 vCPUs (Intel Xeon).", "Together these used 2.0 vCPU-hours."]}}